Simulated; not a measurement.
{"formula": "CuNb3O8", "space_group": "P2_1/c", "property": "doping limits", "method": {"name": "r²SCAN supercells of the charged native defects, at one k-point, corrected for their size, and set against HSE06's band edges", "program": "VASP 6.6.1, with our DFT code for the band edges and the permittivity, and pydefect 0.10.1 for the correction", "known_error": "Where two crystals' limits differed by 0.75 eV or more, the one with the lower value had reached the higher measured carrier density in 26 of 26 p-type pairs, mostly against three oxides, and 36 of 47 n-type ones, and in wide gaps the limits can be too hopeful by 0.7 eV or more."}, "notes": ["The limits are from vacancies of Cu, Nb and O; interstitial Cu, Nb and O; the antisites O on Cu, O on Nb, Cu on O, Nb on O, Nb on Cu and Cu on Nb. Of the sites of O, only three were calculated. Net charges are in brackets, with any spin. With its electrons paired, each is taken at its usual charges, or, if it has none, at growing charges of both signs, up to one that is too great for it, and beyond 4 only as far as its ions' full charges lead. Unpaired electrons are tried where one of those states has a level for them. A listed state needn't be the defect's stable one anywhere in the gap, and at a high charge may include carriers that the host traps beside it. The supercell has 96 atoms, and its images lie 9.1 Å apart. There, at one mean-value k-point, away from Γ, VASP relaxed 120 defect structures with PBEsol, and then, with r²SCAN, each defect's best at each charge that it held. A relaxation stops, often at its first step in the second functional, once it is predicted to gain under 4 meV more in the first or 8 meV in the second, and that gain is counted. One that runs out of steps may have up to 50 meV left. The size correction (after Kumagai and Oba) uses a static permittivity of 28 to 54 by axis.", "A limit is the Fermi level at which the first of these native defects costs nothing, and says nothing of whether a dopant dissolves or is shallow.", "The remaining notes are on the crystal's structure and ground state.", "r²SCAN binds monovalent Cu in oxides too weakly against divalent Cu and the metal, by about 0.1 eV for each Cu atom in our test against measurement. So it makes Cu₂O unstable against CuO and Cu, though the real one is stable.", "r²SCAN puts Cu's and Ag's filled d levels too high, so such a compound's gap is typically 0.8 to 1.5 eV too narrow, and can close."], "caution": "Some of these results are doubtful; see the notes after them.", "structure": {"cell": {"a": 7.523, "b": 5.047, "c": 15.314, "beta": 107.35}, "sites": [["Cu", "4e", 0.2409, 0.244, 0.0801], ["Nb", "4e", 0.0164, 0.7448, 0.1645], ["Nb", "4e", 0.2478, 0.7494, 0.4242], ["Nb", "4e", 0.4911, 0.2378, 0.3324], ["O", "4e", 0.0032, 0.0692, 0.0987], ["O", "4e", 0.0849, 0.581, 0.7844], ["O", "4e", 0.1475, 0.0734, 0.4527], ["O", "4e", 0.2349, 0.6025, 0.1549], ["O", "4e", 0.2782, 0.0781, 0.8452], ["O", "4e", 0.3507, 0.6028, 0.5387], ["O", "4e", 0.416, 0.0724, 0.2182], ["O", "4e", 0.4585, 0.5737, 0.8995]], "relaxed_in": "r²SCAN", "starting_structure": "a calculated one from the Materials Project"}, "values": {"host_band_gap_eV": 1.77, "p_type_limit_above_valence_band_eV": 0.02, "n_type_limit_below_conduction_band_eV": 1.19, "growth_for_these_limits": "the only one that competing phases leave", "are_only_lower_bounds": true}, "ground_state": {"method": "r²SCAN", "program": "our DFT code", "energy_above_hull_meV_per_atom": 18, "magnetic_order": "none"}, "notes_on_the_results": {"notes": ["Aligned by the mean electrostatic potential, HSE06's valence-band top lies 0.70 eV below r²SCAN's, and its conduction-band bottom 0.24 eV above r²SCAN's, whose gap is 0.84 eV with the supercell's settings. The chemical potentials are bounded by the crystal's competing phases, calculated in our DFT code with r²SCAN at 0 K, and by O₂ at 1000 K and 1 bar, with free energies from CODATA and the NIST-JANAF tables. Any lower form of its own formula is ignored. These energies put the crystal 18 meV per atom above its competing phases of other formulas, which is within the functional's error, so it is taken as level with them, which narrows the chemical potentials' range or fixes them.", "p-type limit: 0.02 eV, counted from the valence-band top into the gap. With the Fermi level there, Nb on Cu (4+) costs nothing. By HSE06's edges that is too near the edge to tell whether p-type doping is hindered. This is with chemical potentials, counted from the elements at 0 K, of 0.00 eV for Cu, −6.26 eV for Nb and −1.54 eV for O, in equilibrium with elemental Cu, solid CuO from the Materials Project and solid Nb₂O₅ from the Materials Project.", "In that growth, with the Fermi level at the valence-band top, the formation energies, in the order in which the donors would pin it, are −0.08 eV for Nb on Cu (4+), 0.97 eV for Nb on Cu (3+, spin 1/2), 2.57 eV for interstitial Nb (5+), 5.63 eV for Nb on O (7+), 0.82 eV for interstitial Cu (+), 3.49 eV for interstitial Nb (4+, spin 1/2), 1.78 eV for the O vacancy (2+), 2.75 eV for Cu on O (3+), 5.79 eV for Nb on O (5+), 6.67 eV for Nb on O (4+, spin 1/2), 3.64 eV for Cu on O (2+, spin 1/2), 7.70 eV for Nb on O (3+, spin 1), 3.20 eV for the O vacancy (+, spin 1/2), 3.64 eV for Cu on O (+), 8.61 eV for Nb on O (2+, spin 1/2) and 9.61 eV for Nb on O (+). For a lower form of Nb on O (7+) there is only a rough estimate from PBEsol, by which it would pin the Fermi level later. Nb on Cu (4+) has 6 O at 1.91 to 2.18 Å, where Cu had 6 O at 2.08 to 2.37 Å.", "n-type limit: 1.19 eV, counted from the conduction-band bottom into the gap. With the Fermi level there, Cu on Nb (3−, spin 1/2) costs nothing. This is in the same growth.", "In that growth, with the Fermi level at the conduction-band bottom, the formation energies, in the order in which the acceptors would pin it, are −3.58 eV for Cu on Nb (3−, spin 1/2), −4.30 eV for Cu on Nb (4−), −3.95 eV for the Nb vacancy (4−, spin 1/2), −0.96 eV for the Cu vacancy (−), −4.63 eV for the Nb vacancy (5−), −3.97 eV for O on Nb (6−, spin 1/2), −4.45 eV for O on Nb (7−), −1.90 eV for O on Nb (5−), −1.27 eV for O on Nb (4−, spin 1/2), −0.21 eV for interstitial O (2−), 0.42 eV for O on Cu (3−), 1.27 eV for O on Nb (3−), 5.83 eV for Cu on O (3−), 2.00 eV for O on Cu (−), 5.61 eV for Cu on O (2−, spin 1/2), 8.97 eV for Nb on O (3−), 9.16 eV for Nb on O (2−, spin 1/2), 6.09 eV for Cu on O (−) and 9.49 eV for Nb on O (−). Where a defect costs more at a greater charge, by these energies it never takes that charge with the Fermi level in the gap. Cu on Nb (3−, spin 1/2) has 6 O at 2.01 to 2.41 Å, where Nb had 6 O at 1.85 to 2.29 Å.", "O on Cu (+), O on Nb (+), Nb on O (6+), interstitial O (−) and O on Nb (−) are left out, since each doesn't hold that charge here, and takes electrons from the valence band or from distant atoms. Whether a defect holds a charge was tested only in PBEsol or r²SCAN, so a state that is left out might be held with the Fermi level between r²SCAN's band edge and HSE06's. The p-type limit lies beyond r²SCAN's own band edge, so such a state could pin the Fermi level sooner. One of the runs for Cu on O (3+) gave no usable energy, so a cheaper form may have been missed. A hole or an electron in a wide orbital that is made of a band's own states is taken to move with that band's edge from r²SCAN to HSE06. The formation energies above include that change, which is 0.24 eV for the O vacancy (+, spin 1/2), 0.70 eV for Cu on O (2+, spin 1/2), 0.48 eV for Cu on O (−), 0.95 eV for Cu on O (3−) and 0.71 eV for Cu on O (2−, spin 1/2).", "A self-trapped hole in the perfect crystal, which isn't counted here, costs nothing with the Fermi level perhaps 0.16 eV above the valence-band top, so by this method it pins the Fermi level there first."]}, "run_times": {"this_property": ["Our DFT code, r²SCAN single point (48 atoms, 18 k-points): 26 s on 4 vCPUs (AMD EPYC).", "Our DFT code, HSE06 single point with band energies (48 atoms, 32 k-points, bands at 2 k-points): 9.2 min on 32 vCPUs (AMD EPYC).", "Our DFT code, r²SCAN single point with band energies (48 atoms, 36 k-points, bands at 4 k-points): 18 s on 16 vCPUs (AMD EPYC).", "Our DFT code, r²SCAN DFPT Γ-point phonons, permittivity and Born charges with their ground state (48 atoms, 48 k-points, further k-points of its own for the field's response): 11 min on 16 vCPUs (AMD EPYC).", "pydefect, finite-size charge corrections, 157 runs: 2 to 4 s each on 4 vCPUs, summing to 6.5 min.", "Its runs, timed or not, include those on the perfect crystal, and any on an element, but not those behind its hull of competing phases."]}}